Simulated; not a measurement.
{"formula": "IrPt4", "space_group": "R-3m", "property": "relaxed structure and formation energy", "method": {"name": "r²SCAN", "program": "dft", "known_error": "On alloys and other crystals with few anions or none in our tests, it missed measured formation enthalpies by 0.05 eV per atom and volumes by 1.5% on average. Its competing phases and elements may have used any of our builds. Put on one zero, their energies agreed within 0.13 meV per atom in nine of ten, but about one magnetic run in fifty ended in another state."}, "notes": ["A learned potential took the relaxation's first steps, and DFT finished it. No distortion of lower symmetry was looked for, except any that an order of spins or orbitals brings, so the crystal may be unstable against one.", "The values with spin–orbit coupling rest on a further run, with no atom moved. All the others leave it out.", "The hull is built from a list of measured and predicted phases of these elements, in the same method. Most of those were relaxed by a learned potential and then loosely by DFT, which in a few left the potential's cell as it was.", "In our tests the cohesive energies of 22 transition metals missed by 0.4 eV per atom on average, and a compound carries its elements' errors in proportion.", "The states at the Fermi level are averaged over about 0.1 eV.", "A label such as Pt1 counts that element's sites, in the structure's order.", "The formation energy is relative to fcc Ir and fcc Pt.", "Our list of phases has no other structure of this formula, so none was compared."], "structure": {"cell": {"a": 2.778, "c": 33.837}, "sites": [["Ir", "3a", 0, 0, 0], ["Pt", "6c", 0, 0, 0.2007], ["Pt", "6c", 0, 0, 0.3982]], "relaxed_in": "r²SCAN", "before_relaxation": {"source": "a calculated one from the Alexandria database", "space_group": "R-3m", "cell": {"a": 2.8, "c": 34.131}, "sites": [["Ir", "3a", 0, 0, 0], ["Pt", "6c", 0, 0, 0.2007], ["Pt", "6c", 0, 0, 0.3982]]}}, "values": {"formation_energy_eV_per_atom": 0.032, "energy_above_hull_meV_per_atom": 32, "cohesive_energy_eV_per_atom": 5.94, "band_gap_eV": 0.0, "states_at_fermi_level_per_eV_per_atom": 1.58, "unenhanced_sommerfeld_coefficient_mJ_per_K2_per_mol_of_atoms": 3.72, "density_g_per_cm3": 21.43, "volume_Å3_per_atom": 15.07, "magnetic_order": "none", "formation_energy_with_spin_orbit_eV_per_atom": 0.033, "band_gap_with_spin_orbit_eV": 0.0, "states_at_fermi_level_with_spin_orbit_per_eV_per_atom": 1.55, "dimensions_of_bonding": 3, "is_polar": false, "nearest_neighbours_Å": {"Ir–Pt": 2.72, "Pt–Pt": 2.78}, "neighbours": {"Ir": "6 Pt at 2.72 Å and 6 Ir at 2.78 Å [cuboctahedron]", "Pt1": "12 Pt (6 at 2.78, 3 at 2.80 and 3 at 2.81 Å) [cuboctahedron]", "Pt2": "3 Ir at 2.72 Å and 9 Pt (6 at 2.78 and 3 at 2.80 Å) [cuboctahedron]"}, "lowest_mixture_of_other_formulas": [{"formula": "Pt", "share_of_atoms": 0.8}, {"formula": "Ir", "share_of_atoms": 0.2}], "energy_above_that_mixture_meV_per_atom": 32}, "notes_on_the_results": {"notes": ["The relaxed crystal is itself among the listed phases, one from Alexandria.", "No lower state came from starting with parallel or opposed spins."]}, "run_times": {"relaxation_and_ground_state": ["The learned potential PET-MAD, first guess at the structure, which DFT may not use (5 atoms): 13 s on 4 vCPUs (AMD EPYC).", "r²SCAN single point, 12 runs: from 6 s (5 atoms, 512 k-points, light settings) to 20 s (10 atoms, 256 k-points, spin-polarised, light settings) on 4 vCPUs, summing to 2.6 min.", "r²SCAN single point, 3 runs (10 atoms, 256 k-points, spin-polarised, light settings): 9 to 13 s each on 16 vCPUs (AMD EPYC), summing to 34 s.", "r²SCAN relaxation (5 atoms, 675 k-points, 5 steps): 15 s on 4 vCPUs (AMD EPYC).", "r²SCAN relaxation (5 atoms, 1,568 k-points, 5 steps): 10 s on 16 vCPUs (AMD EPYC).", "r²SCAN single point with band energies (5 atoms, 675 k-points, bands at 315 k-points): 19 s on 4 vCPUs (AMD EPYC).", "r²SCAN single point with density of states (5 atoms, 256 k-points, 2,048-point k-mesh for the density of states): 11 s on 4 vCPUs (AMD EPYC).", "r²SCAN+SOC single point with density of states (5 atoms, 256 k-points, 2,048-point k-mesh for the density of states): 15 s on 16 vCPUs (AMD EPYC).", "Together these used 30 vCPU-minutes."]}}